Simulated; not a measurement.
{"formula": "Sr2MnReO6", "space_group": "P2_1/c", "property": "magnetic moments under pressure", "method": {"name": "r²SCAN+U (U = 1.7 eV on Mn), from cells of slightly less and more volume with the shape and atoms relaxed, at 0 K", "program": "dft", "known_error": "In our tests of r²SCAN on three strongly magnetic metals, the net moment's fall with pressure was within 12% of the measured one in two of them, but three times too small in YFe₂, and in 29 crystals whose d ln m/d ln V was 1 or more, another meta-GGA found no magnetic order in half, and typically differed by a factor of two in the rest."}, "notes": ["The values leave out spin–orbit coupling.", "The remaining notes are on the crystal's structure and ground state.", "The magnetic orders were compared without spin–orbit coupling, which is strong on Re, and can change which is lowest.", "r²SCAN+U can choose the wrong magnetic order, or give one to a crystal that really has none."], "caution": "The crystal's structure or ground state is in some doubt; see the notes after the results.", "values": {"log_moment_slope_with_log_volume": 0.43, "hydrostatic_bulk_modulus_GPa": 136}, "structure": {"cell": {"a": 5.651, "b": 5.638, "c": 9.839, "beta": 125.31}, "sites": [["Sr", "4e", 0.2513, 0.027, 0.748], ["Mn", "2a", 0, 0, 0], ["Re", "2d", 0.5, 0, 0.5], ["O", "4e", 0.205, 0.0076, 0.2622], ["O", "4e", 0.2589, 0.705, 0.0301], ["O", "4e", 0.332, 0.2334, 0.0292]], "relaxed_in": "r²SCAN+U (U = 1.7 eV on Mn)", "starting_structure": "a calculated one from the Open Quantum Materials Database"}, "ground_state": {"method": "r²SCAN+U", "program": "dft", "energy_above_hull_meV_per_atom": 0, "magnetic_order": "ferrimagnetic"}, "notes_on_the_results": {"notes": ["With 2% less and more volume (steps of 0.02 in ln V), and the shape and atoms relaxed, in the same magnetic order, the pressure changes by +2.86 and −2.60 GPa, which is a bulk modulus of 136 GPa. Each 1% of volume changes a by 0.28%, b by 0.38% and c by 0.32%, and the angles too.", "The integral of the spin density's size, which is 0.56 μB per atom, changes by −0.90% when squeezed and by +0.83% when stretched, so d ln m/d ln V is 0.43. The net moment doesn't change.", "The remaining notes are on the crystal's structure and ground state.", "The crystal comes out as a metal with its U, which suits insulators: a U favours moments, and an order of charges or orbitals that would open a gap can be missed."]}, "run_times": {"this_property": ["r²SCAN+U relaxation in a fixed cell, 9 runs (20 atoms, 350 k-points, spin-polarised): from 63 s (4 steps) to 2.2 min (6 steps) on 16 vCPUs (AMD EPYC), summing to 14 min."]}}